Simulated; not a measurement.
{"formula": "ScTi3Ir4", "space_group": "P4/mmm", "property": "Bader charges", "method": {"name": "r²SCAN, with Bader's analysis of the density", "program": "our DFT code", "known_error": "In our tests on over 100 crystals, our DFT code's and VASP's mean charges of an element differed by 0.01 e in the median, and by about 0.3 e at most, in perchlorates, where our DFT code's match a calculation with all the electrons."}, "notes": ["Sites are numbered by element in the order of the structure's list, and are given only where an element's atoms differ by 0.05 e or more.", "A Bader charge is not an oxidation state: in a salt it's usually smaller, and in an alloy it also counts how the atoms share the space.", "Our own script averages the atoms' charges, and gives any maximum of the density on a bond between two like atoms of a non-metal or metalloid to those atoms.", "Electrons between the atoms, as in an electride, count as an atom's unless the density has a maximum there.", "The values leave out spin–orbit coupling."], "values": {"mean_charges_e": {"Sc": 1.6, "Ti": 1.56, "Ir": -1.57}, "charges_of_unlike_sites_e": {"Ti1": 1.58, "Ti2": 1.5, "Ti3": 1.58}, "mean_basin_volumes_Å3": {"Sc": 9.4, "Ti": 9.0, "Ir": 21.6}}, "structure": {"cell": {"a": 4.218, "c": 6.893}, "sites": [["Sc", "1a", 0, 0, 0], ["Ti", "1b", 0, 0, 0.5], ["Ti", "1c", 0.5, 0.5, 0], ["Ti", "1d", 0.5, 0.5, 0.5], ["Ir", "4i", 0, 0.5, 0.265]], "relaxed_in": "r²SCAN", "starting_structure": "a calculated one from the Alexandria database"}, "ground_state": {"method": "r²SCAN", "program": "our DFT code", "energy_above_hull_meV_per_atom": 47, "magnetic_order": "none"}, "run_times": {"this_property": ["Our DFT code, r²SCAN single point with Bader charges (8 atoms, 720 k-points): 24 s on 4 vCPUs (AMD EPYC)."]}}